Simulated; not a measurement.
{"formula": "Au13Zn3", "space_group": "P4mm", "property": "electric field gradients and quadrupole couplings", "method": {"name": "r²SCAN", "program": "dft", "known_error": "In our tests on 74 crystals, 83 quadrupole couplings of various elements lay typically 10% from the measured ones, and within 25% four times in five, though small ones can be far off."}, "notes": ["Spin–orbit coupling is left out, which can move the gradients at and beside Au. In our tests it moved some heavy elements' by next to nothing, and Bi's in Bi₂Se₃ by over half."], "caution": "Some of these results are doubtful; see the notes after them.", "values": {"sites": null}, "structure": {"cell": {"a": 4.037, "c": 16.574}, "sites": [["Au", "1a", 0, 0, 0], ["Au", "1a", 0, 0, 0.2431], ["Au", "1a", 0, 0, 0.4939], ["Au", "1b", 0.5, 0.5, 0.5005], ["Au", "1b", 0.5, 0.5, 0.7498], ["Au", "2c", 0.5, 0, 0.1215], ["Au", "2c", 0.5, 0, 0.3665], ["Au", "2c", 0.5, 0, 0.6279], ["Au", "2c", 0.5, 0, 0.874], ["Zn", "1a", 0, 0, 0.7505], ["Zn", "1b", 0.5, 0.5, 0.2484], ["Zn", "1b", 0.5, 0.5, 0.9927]], "relaxed_in": "r²SCAN", "starting_structure": "a guess, made by putting other elements into another crystal's structure, and relaxing or resizing it with learned potentials"}, "ground_state": {"method": "r²SCAN", "program": "dft", "energy_above_hull_meV_per_atom": 12, "magnetic_order": "none"}, "notes_on_the_results": {"notes": ["The gradients are for atoms at rest. Vzz is the tensor's principal value of largest size, in 10²¹ V/m², and η its asymmetry. C_Q is the size of eQVzz/h, for ¹⁹⁷Au, which has spin 3/2 and Q = +547 mb (Stone, IAEA, INDC(NDS)-0833, 2021). A site's number counts its element's sites in the structure's order. None is given as a value, since a gradient at Au didn't settle.", "At Au1, Vzz = −11.5 along c and η = 0, so ¹⁹⁷Au has C_Q = 152 MHz and its NQR line at 75.9 MHz.", "At Au2, Vzz = −11.8 along c and η = 0, so ¹⁹⁷Au has C_Q = 156 MHz and its NQR line at 78.1 MHz.", "The gradient at Au3 didn't settle, since its Vzz of about +1.83 changes by 0.57 on a coarser mesh of k-points.", "The gradient at Au4 didn't settle, since its Vzz of about +1.68 changes by 0.49 on a coarser mesh of k-points.", "At Au5, Vzz = −13.2 along c and η = 0, so ¹⁹⁷Au has C_Q = 175 MHz and its NQR line at 87.5 MHz.", "At Au6, Vzz = −10.9 at right angles to c and η = 0.04, so ¹⁹⁷Au has C_Q = 144 MHz and its NQR line at 72.3 MHz.", "At Au7, Vzz = −6.32 at right angles to c and η = 0.10, so ¹⁹⁷Au has C_Q = 83.6 MHz and its NQR line at 41.9 MHz.", "At Au8, Vzz = −6.93 at right angles to c and η = 0.07, so ¹⁹⁷Au has C_Q = 91.6 MHz and its NQR line at 45.8 MHz.", "At Au9, Vzz = +3.97 along c and η = 0.44, so ¹⁹⁷Au has C_Q = 52.5 MHz and its NQR line at 27.1 MHz. A coarser mesh of k-points changes it by 5%.", "By Löwdin's projections, Au1's d orbitals hold 9.78 electrons, and dxy + dx²−y² − (dxz + dyz)/2 − dz² is +0.01, with z along the axis of Vzz; Au2's d orbitals hold 9.77 electrons, and dxy + dx²−y² − (dxz + dyz)/2 − dz² is +0.01, with z along the axis of Vzz; Au5's d orbitals hold 9.78 electrons, and dxy + dx²−y² − (dxz + dyz)/2 − dz² is +0.01, with z along the axis of Vzz. These counts move charge from anions to cations, so they compare only between sites with like neighbours, and to about 0.03 electron. A positive imbalance makes Vzz more positive, but uneven p orbitals, which aren't counted, often outweigh it.", "Vzz at other sites: Zn1 −0.20, Zn2 −0.02, Zn3 under 0.005 in size. Vzz at Zn is unsure, since it changes much with the k-points.", "At another element's site that isn't called unsure, a coarser mesh of k-points may change the gradient by up to a quarter, or by 0.04 × 10²¹ V/m² where it is small."]}, "run_times": {"this_property": ["r²SCAN single point with electric field gradients (16 atoms, 676 k-points, 800 eV cutoff): 57 s on 16 vCPUs (AMD EPYC).", "r²SCAN single point with electric field gradients (16 atoms, 324 k-points, 800 eV cutoff): 4.1 min on 4 vCPUs (Intel Xeon).", "r²SCAN single point (16 atoms, 324 k-points): 2.5 min on 4 vCPUs (Intel Xeon).", "Together these used 42 vCPU-minutes."]}}